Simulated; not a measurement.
{"formula": "Sc3Ni6Zn2", "space_group": "Im-3m", "property": "Bader charges", "method": {"name": "r²SCAN, with Bader's analysis of the density", "program": "our DFT code", "known_error": "In our tests on over 100 crystals, our DFT code's and VASP's mean charges of an element differed by 0.01 e in the median, and by about 0.3 e at most, in perchlorates, where our DFT code's match a calculation with all the electrons."}, "notes": ["A Bader charge is not an oxidation state: in a salt it's usually smaller, and in an alloy it also counts how the atoms share the space.", "Our own script averages the atoms' charges, and gives any maximum of the density on a bond between two like atoms of a non-metal or metalloid to those atoms.", "Electrons between the atoms, as in an electride, count as an atom's unless the density has a maximum there."], "structure": {"cell": {"a": 8.54}, "sites": [["Sc", "12e", 0.2945, 0, 0], ["Ni", "24h", 0, 0.3432, 0.3432], ["Zn", "8c", 0.25, 0.25, 0.25]], "relaxed_in": "r²SCAN", "starting_structure": "a calculated one from the Alexandria database"}, "values": {"mean_charges_e": {"Sc": 1.38, "Ni": -0.58, "Zn": -0.35}, "mean_basin_volumes_Å3": {"Sc": 13.3, "Ni": 13.8, "Zn": 16.6}}, "ground_state": {"method": "r²SCAN", "program": "our DFT code", "energy_above_hull_meV_per_atom": 0, "magnetic_order": "none"}, "run_times": {"this_property": ["Our DFT code, r²SCAN single point with Bader charges (22 atoms, 7×7×7 k-mesh): 95 s on 4 vCPUs (Intel Xeon)."]}}